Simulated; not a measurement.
{"formula": "ZnSn4", "space_group": "I4/mmm", "property": "Mössbauer parameters", "of": {"nucleus": "119Sn"}, "method": {"name": "r²SCAN", "program": "dft", "known_error": "In our tests its isomer shifts missed 27 measured ones by 0.12 mm/s on average, and its splittings were typically a quarter off, and too large for tin(II)."}, "notes": ["The parameters are for atoms at rest. Velocities are for the γ ray of 23.87 keV. The splitting has the sign of eQVzz, for the excited level's tabulated quadrupole moment Q of −132 mb (Stone, IAEA, INDC(NDS)-0833, 2021).", "The isomer shift is against CaSnO₃ or SnO₂, from the density at the nucleus by a straight line that is fitted to the measured shifts of 27 sites. How well it ranks similar crystals hasn't been tested.", "Spin–orbit coupling is left out, which can move the gradients at and beside Sn. In our tests it moved some heavy elements' by next to nothing, and Bi's in Bi₂Se₃ by over half.", "The remaining notes are on the crystal's structure and ground state.", "r²SCAN puts grey tin, the reference for Sn, about 0.1 eV per atom too far below white tin, the metal (against the real difference in Mehl et al., arXiv:2010.07168). So a metal's formation energy can be about 0.1 eV too high for each Sn atom, as our fit to measured intermetallics also finds, with a wide scatter. That changes its energy above the hull only where elemental Sn is a competing phase."], "structure": {"cell": {"a": 4.467, "c": 13.292}, "sites": [["Zn", "2a", 0, 0, 0], ["Sn", "8g", 0, 0.5, 0.1355]], "relaxed_in": "r²SCAN", "starting_structure": "a calculated one from the Open Quantum Materials Database"}, "values": {"sites": {"Sn": {"isomer_shift_mm_per_s": 2.54, "quadrupole_splitting_mm_per_s": -0.09, "Vzz_1e21_V_per_m2": 1.03, "asymmetry": 0.58, "Vzz_axis": "at right angles to c"}}}, "ground_state": {"method": "r²SCAN", "program": "dft", "energy_above_hull_meV_per_atom": 169, "magnetic_order": "none"}, "notes_on_the_results": {"notes": ["At Sn, a coarser mesh of k-points changes the quadrupole splitting by 0.01 mm/s.", "By Löwdin's projections, Sn's valence shell holds 1.62 s and 2.60 p electrons, of which the p orbital along the axis of Vzz holds 0.83 electrons, and the two across it 0.89 each on average. These counts move charge from anions to cations, so they compare only between sites with like neighbours, and to about 0.03 electron. In our tests an imbalance of under 0.2 electron followed the gradient poorly. In a few test crystals an s electron was worth about +3.6 mm/s of shift, and a p electron −0.4.", "The remaining notes are on the crystal's structure and ground state.", "The crystal's relaxation began in space group Ccce with 10 atoms in the primitive cell, and ended within 0.03 Å of the higher symmetry of space group I4/mmm."]}, "run_times": {"this_property": ["r²SCAN single point with electric field gradients (5 atoms, 3,087 k-points): 12 s on 16 vCPUs (AMD EPYC).", "r²SCAN single point with electric field gradients (5 atoms, 1,536 k-points): 15 s on 4 vCPUs (AMD EPYC).", "r²SCAN single point (5 atoms, 720 k-points): 11 s on 4 vCPUs (AMD EPYC).", "Together these used 4.9 vCPU-minutes."]}}